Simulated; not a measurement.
{"formula": "YRh2", "space_group": "Fd-3m", "property": "vacancy", "of": {"defect": "Y vacancy", "charge": 0}, "method": {"name": "r²SCAN supercell, relaxed in a fixed cell", "program": "dft", "known_error": "In 25 pure metals the vacancy's energy was 0.3 eV from the measured one on average and up to 1.1 eV off; no alloy or metallic compound was checked, and of magnetic compounds only two oxides, whose O vacancies were 0.3 and 0.9 eV too high."}, "notes": ["It is in a supercell of 48 atoms that repeats every 10.6 Å.", "In the compound the chemical potential of Y is at most its element's, and wherever it is lower, the vacancy costs less by as much."], "caution": "Some of these results are doubtful; see the notes after them.", "structure": {"origin_choice": 2, "cell": {"a": 7.499}, "sites": [["Y", "8a", 0.125, 0.125, 0.125], ["Rh", "16d", 0.5, 0.5, 0.5]], "relaxed_in": "r²SCAN", "starting_structure": "a measured one from the Crystallography Open Database"}, "values": {"formation_energy_with_its_atom_put_in_its_element_eV": 2.66, "the_same_with_no_atom_moved_eV": 3.91, "element_as": "hcp Y (space group P6_3/mmc, ferromagnetic in r²SCAN, unlike the real metal; the moments lower that metal by about 40 meV per Y atom)", "change_of_net_moment_muB": 0.0}, "ground_state": {"method": "r²SCAN", "program": "dft", "energy_above_hull_meV_per_atom": 0, "magnetic_order": "none"}, "notes_on_the_results": {"notes": ["The energy with no atom moved is rough, since it adds the gain by relaxing as found on the relaxation's coarser k-points.", "Relaxing moves the nearest atoms: 12 Rh by 0.06 Å outwards; 4 Y by 0.50 Å inwards.", "The final run's finer k-points raised the vacancy's energy by 0.15 eV, which is included. A learned potential (PET-OMat) gave DFT its first guess, and found no other low minimum by pushing the atoms around this vacancy. From the undistorted crystal, DFT reached the same energy."]}, "run_times": {"this_property": ["The learned potential PET-OMat, relaxations of a supercell with a vacancy (47 atoms, 1 defect position): 30 s on 16 vCPUs (AMD EPYC).", "r²SCAN relaxation in a fixed cell, 3 runs (3×3×3 k-mesh): from 20 s (48 atoms, 4 steps) to 24 s (47 atoms, 6 steps) on 16 vCPUs (AMD EPYC), summing to 65 s.", "r²SCAN single point, 5 runs (47 atoms): from 26 s (3×3×3 k-mesh, spin-polarised) to 44 s (6×6×6 k-mesh) on 16 vCPUs (AMD EPYC), summing to 2.7 min.", "r²SCAN single point, 3 runs: from 5 s (6 atoms, 6×6×6 k-mesh) to 40 s (47 atoms, 3×3×3 k-mesh) on 4 vCPUs (AMD EPYC), summing to 54 s.", "Together these used 72 vCPU-minutes.", "Its runs, timed or not, include those on the perfect crystal, but not any shared ones behind its element's energy."]}}